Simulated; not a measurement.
{"material": "amorphous Zr₀.₉Sr₀.₁O₁.₉ on monolayer MoTe₂", "family": "amorphous insulators on monolayer channels", "design": {"channel": "MoTe2", "host": "Zr", "guest": "Sr", "share": 0.1, "nitrogen": 0}, "what": "one periodic stack of amorphous Zr₀.₉Sr₀.₁O₁.₉ and monolayer MoTe₂, with two interfaces", "formula": "Mo12Sr5Zr42H8O93Te24", "method": "A stack is periodic, with one perfect trigonal prismatic sheet of 12 formula units between the two faces of a film of the insulator. The film was melted and quenched alone by the learned potential PET-MAD, with every mass set to 25 u, and four hydrogens on each face, which extra anions balance (two H₂O in an oxide). Restraints kept it within 21 Å, the anions apart, and each hydrogen on an anion near its face. That potential, with D3's dispersion, laid the sheet on the film and set the stack's height. Then r²SCAN+rVV10 relaxed its atoms for up to about eight steps at Γ, and r²SCAN at one other k-point lined up the sheet and the film's middle by the potentials at their atoms. The insulator's edges are medians over 6 cells of the glass alone, which PET-MAD quenched and r²SCAN relaxed. They are from PBE0 with 1/ε∞ of exact exchange, in one snapshot of PET-MAD's zero-point and 300 K vibrations. The sheet is cut from the 2H crystal, as r²SCAN+rVV10 relaxes that. Its edges are the free sheet's in HSE06, each moved as spin–orbit coupling moves r²SCAN's. The code is our DFT code, but for the crystal, the spin–orbit shifts and the glass's ε∞, which are VASP's.", "check_against_measurements": {"summary": "This method failed its check, against 20 barriers for holes by photoemission on MoS₂ and WS₂ of one or more layers. A change of insulator was 1.31 eV off (root mean square), where 0.5 was allowed and predicting no change gives 1.28. The values were 1.0 eV off, and the worst, one each of TiO₂ and ZnO, 2.5 eV. Three changes of channel on silica were 0.95 eV off, against 0.57. Six conduction edges by internal photoemission were from 0.4 eV too low to 1.4 eV too high. These figures are from before hydrogen was tethered to the anions in the melt. The channel's gap, which the barrier for electrons subtracts, is unchecked, as are the density, the permittivity and the bonds.", "properties": {}}, "caveats": ["The barriers rest on the dipoles of the film's faces, which the potential and the assumed amount of hydrogen set, and the standard errors leave that out. The potential feels no long-range field, and nothing keeps a film unpolarised. So a stack's barriers are for the film's middle, between faces whose own can differ by 2 eV. An insulator that is grown on a sheet may meet it quite differently, and its screening of the sheet's gap isn't included.", "A stack has a gap if r²SCAN gives it over 0.3 eV at its one k-point. The others are averaged in, and the mean is unsound if they are the majority.", "By our own rule, a cell is partly crystallised if its cations' strongest Bragg peak is over half a perfect crystal's. Glassy ones have 0.15 to 0.4 of it, and some lie between.", "The hybrid's gaps of these glasses can miss those of real films by about 2 eV either way. Silica's is 9.9 eV against a measured 8.9 (Afanas'ev and Stesmans, 2000).", "The quick quench leaves defects in some films, such as molecules of water, or silicon with under four anions."], "this_stack": {"electron_barrier_ev": 1.689, "hole_barrier_ev": 2.511, "r2scan_gap_at_one_k_point_ev": 1.513}, "mean_of_all_stacks": {"electron_barrier_ev": 1.732, "hole_barrier_ev": 2.469, "percent_with_a_gap": 100.0}, "partly_crystallised": false, "strongest_bragg_peak_of_the_cations": 0.301, "closest_pair_across_without_hydrogen": {"atoms": "Te–O", "angstrom": 3.22}, "hydrogens_on_no_anion": 0, "oxygens_with_two_or_more_hydrogens": 0, "quench_ps": 14.4, "structure_from_learned_potential": {"lattice_angstrom": [[12.271, 0.0, 0.0], [-6.135, 10.627, 0.0], [0.0, 0.0, 24.961]], "sites_fractional": [["Mo", 0.1715, 0.6803, 0.0646], ["Te", 0.8384, 0.3471, 0.9938], ["Te", 0.8402, 0.3476, 0.1375], ["Mo", 0.3377, 0.0131, 0.0661], ["Te", 0.0047, 0.6799, 0.9927], ["Te", 0.0067, 0.6812, 0.1377], ["Mo", 0.1725, 0.1805, 0.0653], ["Te", 0.8395, 0.8473, 0.9932], ["Te", 0.84, 0.85, 0.1351], ["Mo", 0.3409, 0.5136, 0.0643], ["Te", 0.0067, 0.1813, 0.9928], ["Te", 0.0058, 0.1806, 0.137], ["Mo", 0.5068, 0.8471, 0.0649], ["Te", 0.1725, 0.513, 0.9927], ["Te", 0.1738, 0.5133, 0.135], ["Mo", 0.5064, 0.348, 0.066], ["Te", 0.1725, 0.0135, 0.9932], ["Te", 0.1714, 0.0136, 0.1378], ["Mo", 0.6724, 0.6805, 0.0652], ["Te", 0.3404, 0.346, 0.9931], ["Te", 0.339, 0.3473, 0.1373], ["Mo", 0.8393, 0.0159, 0.0645], ["Te", 0.5071, 0.6808, 0.9927], ["Te", 0.506, 0.68, 0.1369], ["Mo", 0.6732, 0.1795, 0.0661], ["Te", 0.3391, 0.8473, 0.9936], ["Te", 0.3384, 0.846, 0.1367], ["Mo", 0.8401, 0.5152, 0.0659], ["Te", 0.5057, 0.1784, 0.9956], ["Te", 0.5055, 0.1802, 0.1377], ["Mo", 0.0067, 0.8468, 0.0651], ["Te", 0.6739, 0.5148, 0.9941], ["Te", 0.6731, 0.5152, 0.1379], ["Mo", 0.0057, 0.3464, 0.0648], ["Te", 0.6724, 0.014, 0.9924], ["Te", 0.6726, 0.0126, 0.1375], ["Zr", 0.456, 0.6112, 0.7874], ["O", 0.418, 0.7549, 0.256], ["O", 0.5327, 0.5379, 0.5728], ["O", 0.2148, 0.9423, 0.3967], ["O", 0.2688, 0.3448, 0.2882], ["Zr", 0.9947, 0.4157, 0.6158], ["Zr", 0.2531, 0.255, 0.7718], ["O", 0.0355, 0.8295, 0.5485], ["Zr", 0.5666, 0.8124, 0.6736], ["Zr", 0.5472, 0.4003, 0.8179], ["Zr", 0.1504, 0.9085, 0.4802], ["O", 0.3635, 0.6183, 0.347], ["O", 0.9786, 0.4258, 0.7703], ["Zr", 0.5373, 0.1824, 0.7353], ["O", 0.0631, 0.4804, 0.5184], ["O", 0.9306, 0.5382, 0.4572], ["O", 0.7901, 0.0664, 0.8284], ["Zr", 0.272, 0.98, 0.6327], ["O", 0.3109, 0.8466, 0.5876], ["O", 0.3389, 0.21, 0.3695], ["Zr", 0.173, 0.1579, 0.3137], ["O", 0.4121, 0.8816, 0.3352], ["O", 0.6539, 0.3295, 0.7897], ["O", 0.9128, 0.7539, 0.8699], ["O", 0.7247, 0.6938, 0.399], ["Zr", 0.0439, 0.8294, 0.3523], ["O", 0.8484, 0.4244, 0.5603], ["O", 0.8111, 0.5814, 0.7238], ["O", 0.316, 0.0946, 0.571], ["O", 0.8601, 0.1951, 0.3762], ["O", 0.8618, 0.979, 0.4268], ["O", 0.6404, 0.5877, 0.8035], ["O", 0.3935, 0.0455, 0.6925], ["O", 0.2796, 0.5544, 0.7724], ["O", 0.2344, 0.3272, 0.7075], ["O", 0.6742, 0.7589, 0.621], ["Sr", 0.833, 0.3034, 0.4686], ["O", 0.3894, 0.4214, 0.8122], ["O", 0.5384, 0.6588, 0.7166], ["O", 0.9255, 0.8209, 0.656], ["Zr", 0.3925, 0.6133, 0.4313], ["O", 0.9319, 0.0624, 0.7105], ["O", 0.0138, 0.7853, 0.7486], ["Zr", 0.9628, 0.6712, 0.6701], ["Zr", 0.5424, 0.3175, 0.3847], ["O", 0.8712, 0.8804, 0.7828], ["Zr", 0.7015, 0.8103, 0.4424], ["O", 0.1607, 0.033, 0.6691], ["O", 0.5234, 0.1554, 0.3394], ["O", 0.8351, 0.31, 0.2822], ["Zr", 0.3533, 0.816, 0.5113], ["O", 0.1252, 0.0685, 0.7793], ["O", 0.504, 0.0347, 0.79], ["Zr", 0.4177, 0.4821, 0.3236], ["Zr", 0.6165, 0.9622, 0.8018], ["Zr", 0.5484, 0.7056, 0.5562], ["Zr", 0.715, 0.1949, 0.3375], ["O", 0.5555, 0.6517, 0.2924], ["O", 0.5822, 0.3434, 0.5537], ["Zr", 0.8064, 0.1243, 0.6825], ["O", 0.0004, 0.1493, 0.2906], ["O", 0.1778, 0.816, 0.3077], ["O", 0.2015, 0.4787, 0.4366], ["O", 0.7256, 0.2106, 0.7223], ["Sr", 0.0614, 0.366, 0.3259], ["O", 0.6103, 0.3311, 0.6778], ["O", 0.8664, 0.5453, 0.8168], ["Zr", 0.8434, 0.7018, 0.7961], ["Zr", 0.2678, 0.7075, 0.6459], ["Zr", 0.961, 0.0733, 0.4965], ["O", 0.5486, 0.6349, 0.4771], ["O", 0.8191, 0.6584, 0.5077], ["Zr", 0.5277, 0.4468, 0.5048], ["Zr", 0.8241, 0.6094, 0.4298], ["Zr", 0.6712, 0.0592, 0.5558], ["O", 0.7454, 0.8522, 0.3245], ["O", 0.0122, 0.9691, 0.3386], ["O", 0.7404, 0.832, 0.522], ["O", 0.6206, 0.1426, 0.4954], ["Zr", 0.8748, 0.0385, 0.3441], ["Zr", 0.9582, 0.6146, 0.5399], ["O", 0.6427, 0.4636, 0.4413], ["O", 0.1287, 0.2171, 0.3827], ["O", 0.8799, 0.6561, 0.3486], ["O", 0.1472, 0.7294, 0.4993], ["Zr", 0.472, 0.1548, 0.524], ["O", 0.5658, 0.1344, 0.5936], ["O", 0.171, 0.7978, 0.6751], ["Zr", 0.12, 0.412, 0.7388], ["O", 0.0591, 0.6177, 0.6071], ["O", 0.6806, 0.0148, 0.3181], ["Sr", 0.11, 0.1866, 0.6331], ["Zr", 0.3395, 0.0062, 0.3367], ["O", 0.2535, 0.06, 0.2849], ["O", 0.9616, 0.0037, 0.5682], ["Zr", 0.1219, 0.5902, 0.4442], ["Zr", 0.1974, 0.4282, 0.5209], ["O", 0.8079, 0.2268, 0.6108], ["O", 0.1392, 0.0673, 0.4736], ["Zr", 0.2514, 0.7014, 0.3183], ["O", 0.4339, 0.7142, 0.6153], ["O", 0.3104, 0.7305, 0.4341], ["Sr", 0.6295, 0.5518, 0.6617], ["O", 0.877, 0.4511, 0.6675], ["O", 0.0948, 0.2507, 0.4885], ["Zr", 0.0084, 0.941, 0.719], ["O", 0.6699, 0.9554, 0.7291], ["O", 0.3474, 0.9708, 0.4884], ["O", 0.5414, 0.8793, 0.5257], ["O", 0.3486, 0.626, 0.5179], ["Zr", 0.9522, 0.0752, 0.8084], ["O", 0.5522, 0.7953, 0.4033], ["O", 0.1648, 0.556, 0.2649], ["O", 0.9979, 0.0388, 0.8804], ["Zr", 0.2538, 0.2445, 0.4394], ["O", 0.5273, 0.3494, 0.8928], ["Zr", 0.8221, 0.4161, 0.7475], ["O", 0.4414, 0.2556, 0.4628], ["O", 0.5792, 0.4608, 0.3297], ["O", 0.1518, 0.5299, 0.6726], ["Sr", 0.2802, 0.8742, 0.7603], ["O", 0.711, 0.3186, 0.3903], ["O", 0.9827, 0.2885, 0.6788], ["O", 0.8375, 0.7204, 0.2523], ["O", 0.1027, 0.5844, 0.3649], ["O", 0.3986, 0.4496, 0.4022], ["O", 0.6815, 0.9832, 0.629], ["O", 0.0899, 0.2626, 0.7957], ["O", 0.4193, 0.2423, 0.7696], ["O", 0.5197, 0.7811, 0.8219], ["O", 0.8434, 0.6269, 0.6055], ["O", 0.1306, 0.371, 0.5927], ["O", 0.3375, 0.3794, 0.5026], ["O", 0.8315, 0.1216, 0.5148], ["Zr", 0.863, 0.806, 0.5753], ["O", 0.3958, 0.7984, 0.7034], ["O", 0.9981, 0.7921, 0.4325], ["Zr", 0.7245, 0.6712, 0.3155], ["Zr", 0.697, 0.3182, 0.6115], ["Zr", 0.5525, 0.8232, 0.3212], ["H", 0.8282, 0.356, 0.2528], ["H", 0.2126, 0.5601, 0.2336], ["H", 0.4221, 0.8209, 0.2335], ["H", 0.8417, 0.779, 0.2254], ["H", 0.9317, 0.8379, 0.8796], ["H", 0.9132, 0.5443, 0.8474], ["H", 0.079, 0.0463, 0.8861], ["H", 0.548, 0.2897, 0.9078]]}, "structure_after_r2scan": {"lattice_angstrom": [[12.271, 0.0, 0.0], [-6.135, 10.627, 0.0], [0.0, 0.0, 24.961]], "sites_fractional": [["Mo", 0.2341, 0.7299, 0.0692], ["Te", 0.9027, 0.3969, 0.9987], ["Te", 0.9054, 0.3986, 0.1415], ["Mo", 0.403, 0.0662, 0.0704], ["Te", 0.069, 0.7304, 0.9967], ["Te", 0.0708, 0.7307, 0.143], ["Mo", 0.235, 0.2307, 0.0703], ["Te", 0.9029, 0.8966, 0.9994], ["Te", 0.9044, 0.898, 0.1411], ["Mo", 0.4074, 0.567, 0.0694], ["Te", 0.0702, 0.2302, 0.997], ["Te", 0.0707, 0.232, 0.1432], ["Mo", 0.5732, 0.8974, 0.07], ["Te", 0.2377, 0.5639, 0.9973], ["Te", 0.239, 0.5641, 0.1388], ["Mo", 0.5718, 0.3972, 0.0707], ["Te", 0.2365, 0.0649, 0.9979], ["Te", 0.2361, 0.0648, 0.1426], ["Mo", 0.735, 0.7284, 0.0704], ["Te", 0.4044, 0.3975, 0.9987], ["Te", 0.4043, 0.3987, 0.142], ["Mo", 0.9048, 0.0669, 0.0704], ["Te", 0.5726, 0.7319, 0.9969], ["Te", 0.5714, 0.7312, 0.1428], ["Mo", 0.7367, 0.2284, 0.0711], ["Te", 0.4042, 0.8983, 0.9986], ["Te", 0.4032, 0.8979, 0.1402], ["Mo", 0.9042, 0.5665, 0.0702], ["Te", 0.5721, 0.2297, 1.0], ["Te", 0.5704, 0.2303, 0.1433], ["Mo", 0.0722, 0.8964, 0.0701], ["Te", 0.7362, 0.5632, 0.9976], ["Te", 0.7371, 0.5638, 0.1429], ["Mo", 0.071, 0.3955, 0.0693], ["Te", 0.7384, 0.0645, 0.9978], ["Te", 0.7374, 0.063, 0.1434], ["Zr", 0.4381, 0.5997, 0.786], ["O", 0.4007, 0.7397, 0.2556], ["O", 0.5164, 0.5253, 0.5715], ["O", 0.1934, 0.922, 0.3926], ["O", 0.2494, 0.3301, 0.2879], ["Zr", 0.9777, 0.404, 0.6141], ["Zr", 0.2377, 0.2446, 0.771], ["O", 0.0112, 0.8132, 0.5419], ["Zr", 0.5485, 0.7999, 0.6718], ["Zr", 0.5338, 0.3918, 0.8174], ["Zr", 0.1278, 0.8885, 0.4728], ["O", 0.351, 0.6065, 0.3454], ["O", 0.9609, 0.4135, 0.769], ["Zr", 0.5194, 0.171, 0.7342], ["O", 0.0483, 0.4679, 0.5176], ["O", 0.9142, 0.5208, 0.4558], ["O", 0.776, 0.0562, 0.8254], ["Zr", 0.2562, 0.9677, 0.6313], ["O", 0.2924, 0.8337, 0.5853], ["O", 0.3175, 0.191, 0.3692], ["Zr", 0.1552, 0.1433, 0.3147], ["O", 0.3942, 0.8658, 0.3344], ["O", 0.6372, 0.3179, 0.7882], ["O", 0.8909, 0.7379, 0.8701], ["O", 0.706, 0.6741, 0.3953], ["Zr", 0.0174, 0.8097, 0.3431], ["O", 0.8323, 0.4111, 0.5589], ["O", 0.7941, 0.5686, 0.722], ["O", 0.3039, 0.086, 0.5708], ["O", 0.842, 0.1826, 0.376], ["O", 0.8442, 0.9643, 0.4269], ["O", 0.625, 0.5773, 0.7998], ["O", 0.376, 0.0333, 0.6915], ["O", 0.2611, 0.5414, 0.7711], ["O", 0.2197, 0.3157, 0.7061], ["O", 0.6556, 0.7462, 0.6196], ["Sr", 0.8154, 0.2866, 0.4662], ["O", 0.3752, 0.4114, 0.8115], ["O", 0.5175, 0.6451, 0.7145], ["O", 0.9082, 0.8077, 0.6539], ["Zr", 0.3767, 0.5963, 0.4297], ["O", 0.9156, 0.0494, 0.7091], ["O", 0.9955, 0.7725, 0.7464], ["Zr", 0.9457, 0.6584, 0.6683], ["Zr", 0.5215, 0.3022, 0.3824], ["O", 0.8568, 0.8693, 0.7823], ["Zr", 0.6865, 0.7933, 0.4403], ["O", 0.1421, 0.0188, 0.6659], ["O", 0.5039, 0.1402, 0.3383], ["O", 0.8169, 0.2944, 0.2803], ["Zr", 0.3367, 0.8046, 0.509], ["O", 0.1097, 0.0577, 0.7763], ["O", 0.4886, 0.0237, 0.7877], ["Zr", 0.4021, 0.4693, 0.3199], ["Zr", 0.6012, 0.9514, 0.8002], ["Zr", 0.5306, 0.692, 0.5546], ["Zr", 0.6964, 0.1818, 0.3358], ["O", 0.5448, 0.6404, 0.2898], ["O", 0.568, 0.3305, 0.5519], ["Zr", 0.7896, 0.1114, 0.6813], ["O", 0.9823, 0.1343, 0.2907], ["O", 0.1596, 0.7977, 0.3046], ["O", 0.1854, 0.4631, 0.4359], ["O", 0.7086, 0.1988, 0.7201], ["Sr", 0.0446, 0.3508, 0.3243], ["O", 0.5935, 0.319, 0.6762], ["O", 0.8467, 0.532, 0.8156], ["Zr", 0.8272, 0.6904, 0.795], ["Zr", 0.2495, 0.6941, 0.6438], ["Zr", 0.9454, 0.0584, 0.4964], ["O", 0.5338, 0.6206, 0.4751], ["O", 0.7964, 0.6371, 0.5035], ["Zr", 0.5142, 0.4345, 0.5036], ["Zr", 0.8054, 0.5856, 0.4258], ["Zr", 0.6555, 0.0458, 0.5542], ["O", 0.7295, 0.8399, 0.3259], ["O", 0.9999, 0.9625, 0.3426], ["O", 0.724, 0.8177, 0.52], ["O", 0.6031, 0.1267, 0.4935], ["Zr", 0.8592, 0.0275, 0.3452], ["Zr", 0.9397, 0.6006, 0.5375], ["O", 0.6217, 0.4471, 0.438], ["O", 0.1104, 0.2066, 0.3836], ["O", 0.854, 0.6251, 0.3454], ["O", 0.1294, 0.7158, 0.4965], ["Zr", 0.4547, 0.1409, 0.5224], ["O", 0.5499, 0.1207, 0.5918], ["O", 0.1545, 0.7856, 0.6737], ["Zr", 0.1014, 0.3989, 0.7372], ["O", 0.0421, 0.6069, 0.6048], ["O", 0.6631, 0.0013, 0.3181], ["Sr", 0.0952, 0.1766, 0.6312], ["Zr", 0.3198, 0.9895, 0.3345], ["O", 0.2284, 0.0402, 0.2841], ["O", 0.9446, 0.9896, 0.5679], ["Zr", 0.1061, 0.5749, 0.443], ["Zr", 0.1836, 0.4171, 0.5209], ["O", 0.7926, 0.2147, 0.6093], ["O", 0.1201, 0.0498, 0.4707], ["Zr", 0.2344, 0.6852, 0.3172], ["O", 0.4145, 0.7001, 0.6132], ["O", 0.2939, 0.7146, 0.4325], ["Sr", 0.6105, 0.5384, 0.6611], ["O", 0.8609, 0.4394, 0.666], ["O", 0.0833, 0.2359, 0.4918], ["Zr", 0.9918, 0.9291, 0.7169], ["O", 0.6524, 0.9421, 0.7273], ["O", 0.328, 0.9571, 0.4861], ["O", 0.5236, 0.8663, 0.5248], ["O", 0.3341, 0.6132, 0.516], ["Zr", 0.9378, 0.0639, 0.8073], ["O", 0.5365, 0.7799, 0.4025], ["O", 0.1481, 0.5386, 0.2644], ["O", 0.9867, 0.0358, 0.8798], ["Zr", 0.2355, 0.23, 0.4395], ["O", 0.5336, 0.3585, 0.8938], ["Zr", 0.8043, 0.4041, 0.7461], ["O", 0.423, 0.2422, 0.462], ["O", 0.5585, 0.4425, 0.3267], ["O", 0.1308, 0.5194, 0.6724], ["Sr", 0.2665, 0.8599, 0.7593], ["O", 0.6932, 0.3058, 0.3886], ["O", 0.967, 0.275, 0.6772], ["O", 0.8815, 0.7644, 0.2706], ["O", 0.0861, 0.5674, 0.3637], ["O", 0.3821, 0.4353, 0.3985], ["O", 0.6649, 0.9714, 0.6277], ["O", 0.0746, 0.2518, 0.794], ["O", 0.4032, 0.231, 0.7696], ["O", 0.5021, 0.7702, 0.8197], ["O", 0.8261, 0.614, 0.6031], ["O", 0.1199, 0.3661, 0.5933], ["O", 0.3248, 0.372, 0.4998], ["O", 0.8169, 0.1086, 0.5136], ["Zr", 0.8449, 0.7914, 0.5737], ["O", 0.3787, 0.7863, 0.7011], ["O", 0.9751, 0.7707, 0.4251], ["Zr", 0.7136, 0.6639, 0.3147], ["Zr", 0.6807, 0.3049, 0.61], ["Zr", 0.5359, 0.81, 0.3205], ["H", 0.8222, 0.3562, 0.2551], ["H", 0.1973, 0.5432, 0.2333], ["H", 0.4051, 0.8071, 0.2337], ["H", 0.8929, 0.8317, 0.2468], ["H", 0.9111, 0.8221, 0.8804], ["H", 0.8918, 0.529, 0.8465], ["H", 0.0656, 0.0414, 0.8887], ["H", 0.5742, 0.3157, 0.9089]]}, "definitions": "The barrier for holes is the channel's valence edge less the insulator's, and that for electrons is the insulator's conduction edge less the channel's. By our own rule, the glass's valence edge passes over one filled level for every 20 anions, which in oxides usually puts it 0.2 to 0.7 eV under the highest, and with nitrogen can put it further. Its conduction edge passes over up to as many empty levels that are spread over fewer than ten atoms.", "run_times": ["r²SCAN and HSE06 on the channel in our DFT code, 2 runs (3 to 12 atoms): 17 to 235 s each on 16 vCPUs (AMD EPYC, Intel Xeon).", "melt, quench and vibrations of the glass with PET-MAD, 6 runs (99 atoms): 1,407 to 3,397 s each on 4 vCPUs (AMD EPYC).", "r²SCAN relaxation of the glass in our DFT code, 6 runs (99 atoms): 95 to 653 s each on 16 vCPUs (AMD EPYC, Intel Xeon).", "levels of the glass in our DFT code, once with HSE06 and twice with dielectric-dependent PBE0, 6 runs (99 atoms): 239 to 383 s each on 16 vCPUs (AMD EPYC, Intel Xeon).", "melt and quench of the film with PET-MAD, 16 runs (148 atoms): 1,326 to 3,164 s each on 4 vCPUs (AMD EPYC, Intel Xeon).", "relaxation of the sheet on the film with PET-MAD and D3, 16 runs (184 atoms): 489 to 826 s each on 4 vCPUs (AMD EPYC).", "r²SCAN+rVV10 relaxation of the stack in our DFT code, 16 runs (184 atoms): 128 to 544 s each on 16 vCPUs (AMD EPYC, Intel Xeon)."]}